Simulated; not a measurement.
{"formula": "BaAgAl", "space_group": "C2/m", "property": "optical response and colour of a metal", "method": {"name": "r²SCAN", "program": "dft", "known_error": "In our tests on 21 metals, its reflectance near 633 nm missed the measured one by 4 percentage points in the median, but by 19 to 28 in copper, TiN and AuAl₂, and in an earlier test by 38 in VN."}, "notes": ["The spectrum is that of independent particles, without local fields or spin–orbit coupling. The free electrons' damping isn't calculated, but taken as 0.1 eV. The transitions between bands are smeared by 0.1 eV, and their lifetimes, which would smooth peaks and dips, are left out.", "A reflectance is a flat surface's at normal incidence, and the colour is that of its mirror reflection in daylight. They and ε are means over polarisations. The film is free-standing and has that mean ε, and the sunlight is AM1.5G. The sphere is far smaller than the wavelength, and a value for a range is a mean over photon energy. The dip is the lowest clear local minimum from 390 to 750 nm, and its place is only rough.", "r²SCAN puts the filled d bands of Ag too high, so any transitions from them begin too low, in a true metal by some tenths of an eV.", "The lowest plasmon is taken as the first energy at which ε₁ rises through zero with an ε₂ under 2, or under 5 if that zero is sharp. The strongest peak of energy loss can lie far higher. Over 8 eV ε₁ often grazes zero, so the plasmon can be many eV wide, and another zero could have counted. Its energy hasn't been tested against measurement."], "structure": {"cell": {"a": 12.015, "b": 4.563, "c": 7.203, "beta": 117.26}, "sites": [["Ba", "4i", 0.0903, 0, 0.3033], ["Ag", "4i", 0.3821, 0, 0.3029], ["Al", "4i", 0.2457, 0, 0.8921]], "relaxed_in": "r²SCAN", "starting_structure": "a calculated one from the Alexandria database"}, "values": {"unscreened_plasma_energy_of_free_electrons_eV": 2.94, "least_unscreened_plasma_energy_over_polarisations_eV": 2.33, "polarisation_of_plasmon_and_onset": "in the direction in which the crystal conducts best", "lowest_plasmon_eV": 8.9, "interband_onset_eV": null, "reflectance_percent": {"450 nm": 50, "550 nm": 49, "633 nm": 51, "650 nm": 51}, "permittivity_at_633_nm": {"ε1": -1.2, "ε2": 16}, "dip_in_reflectance": {"wavelength_nm": 550, "reflectance_percent": 49}, "interband_ε2": {"0.5 eV": 41, "0.75 eV": 28, "1 eV": 28, "1.25 eV": 23, "1.5 eV": 16, "2 eV": 15, "3 eV": 10, "5 eV": 3.3}, "plasmonic_quality_−ε1/ε2_at_633_nm": 0.07, "colour_CIELAB": {"L*": 76, "a*": 1, "b*": -1, "C*": 2}, "sunlight_absorbed_by_an_opaque_piece_percent": 47, "daylight_through_a_10_nm_film_percent": 31, "width_of_hyperbolic_range_eV": 0.0, "absorption_of_a_small_sphere_in_water_um2_per_um3": {"400 to 700 nm": 19, "700 to 1350 nm": 6.5}, "mean_interband_ε2_from_800_to_2500_nm": 26}, "ground_state": {"method": "r²SCAN", "program": "dft", "energy_above_hull_meV_per_atom": 47, "magnetic_order": "none"}, "notes_on_the_results": {"notes": ["The free electrons' plasma energy is 2.94 eV (3.5 along b, 2.9 perpendicular to the ab plane and 2.3 along a). The plasmon is given for light polarised in the direction in which the crystal conducts best. That polarisation's ε₁ first rises through zero at 0.91 eV, but with an ε₂ of 32 that is too damped to count as a plasmon. The lowest zero that is sharp, or has little loss, is the plasmon at 8.90 eV.", "For light polarised in the direction in which the crystal conducts best, the ε₂ of the transitions between bands is already over 1 at 0.3 eV, the lowest energy that is looked at, so no onset is given. A clear window, in which it stays under 1 just above the plasmon, is looked for only where the plasmon lies under 5 eV.", "At 633 nm, by axis, ε is −6.4 + 18i along b, −1.3 + 17i at 45° from c and 4.2 + 12i at 18° from a. Depending on the polarisation, the reflectance runs from 41 to 60%, a contrast of 19 points.", "The absorption of a small sphere of it in water has no strong, clear peak between 0.5 and 5 eV, but rises to 110 μm² per μm³ by 5 eV. The sphere's plasmon needs ε₁ near −3.5 and a small ε₂.", "From 1.03 eV to 3.51 eV, ε₁ is negative for one polarisation and positive for another, and that is the widest of several such stretches. But to count as hyperbolic it has to be larger in size than ε₂ in both, and no such range is 0.05 eV wide. Within that stretch it comes nearest at 1.54 eV, where ε is −9.2 + 15i along b and 7.5 + 13i at 30° from a."]}, "run_times": {"this_property": ["r²SCAN single point with independent-particle optics (6 atoms, 360 k-points, 91 bands, k·p interpolation between the k-points): 86 s on 4 vCPUs (AMD EPYC)."]}}